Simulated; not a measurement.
{"formula": "Sc2SnS", "space_group": "R3m", "property": "plasma frequency and Fermi velocity", "method": {"name": "r²SCAN", "program": "The DFT code and BoltzTraP2 26.3.1", "known_error": "In our tests on 28 metals, its plasma frequencies missed the measured ones by 13% in the median and were mostly too high, most of all in the magnets Fe and FeSn, at 1.7 and 2.6 times the measured."}, "notes": ["BoltzTraP2 interpolated the bands from 256 irreducible k-points. The sums over the Fermi surface are at 300 K, without spin–orbit coupling. The plasma frequency is Drude's, unscreened. All electrons are taken to have one mean free path λ, which isn't calculated. Correlations that make electrons heavier are left out."], "values": {"plasma_frequency_eV": 4.14, "rms_fermi_velocity_1e5_m_per_s": 4.94, "resistivity_times_mean_free_path_1e-16_ohm_m2": 15.1, "lowest_plasma_frequency_eV": 3.24, "highest_plasma_frequency_eV": 4.53, "resistivity_times_mean_free_path_along_best_axis_1e-16_ohm_m2": 13.1, "resistivity_times_mean_free_path_along_worst_axis_1e-16_ohm_m2": 21.5}, "structure": {"cell": {"a": 3.559, "c": 22.667}, "sites": [["Sc", "3a", 0, 0, 0], ["Sc", "3a", 0, 0, 0.201], ["Sn", "3a", 0, 0, 0.433], ["S", "3a", 0, 0, 0.6015]], "relaxed_in": "r²SCAN", "starting_structure": "a calculated one from the Alexandria database"}, "ground_state": {"method": "r²SCAN", "program": "dft", "energy_above_hull_meV_per_atom": 79, "magnetic_order": "none"}, "notes_on_the_results": {"notes": ["The plasma frequency is 4.53 eV in the ab plane and 3.24 along c, with a root mean square of 4.14. On their own k-mesh, these sums have 0.56 states per eV and atom at the Fermi level.", "The resistivity times λ is 13.1 × 10⁻¹⁶ Ω m² in the ab plane and 21.5 along c, with a harmonic mean of 15.1."]}, "run_times": {"this_property": ["r²SCAN single point with band energies, 3 runs (4 atoms, 578 k-points): from 13 s (bands at 104 k-points) to 21 s (bands at 320 k-points) on 4 vCPUs (AMD EPYC), summing to 52 s.", "BoltzTraP2, band interpolation and Boltzmann transport, 2 runs (4 atoms, 3 bands): 3 s (104 irreducible k-points) and 3 s (256 irreducible k-points) on 4 vCPUs (AMD EPYC).", "Together these used 3.9 vCPU-minutes."]}}